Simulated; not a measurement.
{"defect": "interstitial H", "place": "0.1 Å into the amorphous Si₂N₂O from interface 2, Si(001) under Si₂N₂O", "stack": "Si₂N₂O on Si(001)", "series": ["interstitial H in a stack of Si₂N₂O on Si(001), by its depth at interface 2, Si(001) under Si₂N₂O"], "model": "The clean cell has 244 atoms and is 11.5 × 11.5 Å in the plane. It repeats 18 Å of Si and 10 Å of amorphous Si₂N₂O, with no vacuum. In the plane the Si has r²SCAN's lattice constant (a = 5.444 Å). The film is one small, fully bonded network of about 2.9 g/cm³, which stands in for the glass. The channel's atoms with one, two and three bonds to O or N number 2, 6 and 1 at interface 1, and 2, 6 and 1 at interface 2. The cell is one of 48 networks that were annealed by switching bonds under a model of springs, with eight H atoms on chosen sorts of site. The learned potential PET-MAD relaxed the lowest, and r²SCAN chose among eight for a low energy, a clean gap, a small field in the channel and a usual density. The first choice broke bonds as it aged, and this is a later one. The cell was aged until 47 anneals and pushes with PET-MAD proposed nothing that r²SCAN put 0.01 eV lower. r²SCAN then relaxed its atoms and its period. A real interface has many local structures, and this is only one.", "method": "Plane-wave PAW DFT in our DFT code, with waves that fade out about a cutoff of 510 eV and end at 561, the one k-point (¼, ¼, ¼) and 0.01 eV of Gaussian smearing. The meta-GGA r²SCAN and the screened hybrid HSE06 each relaxed all the atoms, at a fixed lattice. The learned potential PET-MAD, which knows no charge, relaxed 74 starts near this site and proposed 28 forms. Rough neutral single points, and then the relaxed states' orbitals, suggested which charges could be stable with the Fermi level between about -1.6 and 2.7 eV on HSE06's scale below. No charge past ±4 was tried, nor past ±2 in a cell that differs from the clean one only by an O atom or an added H. r²SCAN relaxed the likeliest forms, and some that were built by rule, with the charge +1, 0 or −1. In each charge that it held, it also relaxed any new form among the lowest two that another learned potential found from those forms and 32 or more distortions. That search had two rounds, whose starts and forms are counted together, repeats included. The second had more and other distortions, and handed up to twice as many forms to r²SCAN. HSE06 relaxed the lowest of them and further starts, with the charge +1, 0 or −1. Each charge's lowest state was then solved again, in every functional, with a free spin and a search for lower electronic states. A charge counts only if it stays at the defect. Its periodic images are removed by this study's own solution of Komsa and Pasquarello's model, with a Gaussian charge and a fitted dipole between layers of calculated permittivity, lined up at the far atoms. As a check, HSE06 relaxed each state again in a cell of twice the area, without that search. A layer's band edges are calculated apart, in the same functional on a k-mesh, and lined up by the potential at its inner atoms. They are the bulk material's, and lack a thin layer's confinement, though a monolayer's are those of the lone sheet. A crystal's have r²SCAN's shift from spin–orbit coupling, which nothing else has, and a glass's lie in the tails of its bands. No energy has vibrations or temperature.", "known_errors": "Against 10 measured levels of dangling bonds at Si and SiC under SiO₂, HSE06 was 0.58 eV off on average (28% of the gap). That failed our check, as it did no better between like cases than predicting no change. On Si its +1/0 levels were on average 0.31 eV too low (28%), and its 0/−1 levels 0.13 eV too high (12%). On SiC those of a C adatom over a second-layer C, which may not be the measured centre, were 2.01 eV too high (62%). Against 46 measured levels of main-group defects in bulk crystals, placed in the middle of such stacks' channels, HSE06 gave a value for 43, and was 0.13 eV off on average (7% of the gap). That missed our marks, but beat predicting no change between like cases. Against 24 measured levels of transition metals placed likewise, HSE06 was 0.18 eV off on average (13% of the gap). That passed our check. Against 9 measured levels in insulators, which are less surely assigned, HSE06 gave a value for 7, and was 0.54 eV off on average (8% of the insulator's calculated gap), mostly too low. That missed our marks, but beat predicting no change between like cases. Against 36 measured valence offsets at insulators, HSE06 was 0.73 eV off on average (36% of their size), mostly too low. That missed our marks, but beat predicting no change between like cases. HSE06's isotropic hyperfine couplings were a median of 22% from 9 measured ones. That missed our marks, but beat predicting no change between like cases. A 4×4 k-mesh moved r²SCAN's formation energies of seven defects by up to 0.03 eV (about 1%) in a stack on Si that is 12 Å wide, and a Si vacancy's by 0.18 eV (about 5%) in one of 11 Å. The search for forms had one round unless the method says two, and it can miss a lower one, above all in a glass. After one round, a harder search put some charge over 0.1 eV lower in r²SCAN in 18 of 70 random defects, by 0.55 eV on average (19% of those formation energies) and up to 1.3. After two, a third round did so in 8 of 50 others, by 0.47 eV on average (23% of those formation energies) and up to 1.0. A state with fewer than two unpaired electrons had our DFT code's light search for lower electronic states, and its standard one lowered none of 180 such states. In 139 defects, VASP's r²SCAN levels on the same structures differed by 0.02 eV on average (0.8% of the first layer's HSE06 gap).", "notes": ["The defect may have further levels in its own layer's wider gap, since a charge whose orbital lies in the bands of Si can't be kept on it here.", "In charge +1 it lies 2.0 Å into the amorphous Si₂N₂O from interface 2, Si(001) under Si₂N₂O.", "In charge −1 it lies 1.4 Å into the Si from interface 2, Si(001) under Si₂N₂O.", "At a level outside the gap of Si, one of the two charges would in time give its carrier to those bands. It stays at the defect here, since this thin cell's gap is wider or its own atoms hold it."], "conventions": "Edges, levels and orbitals count from each functional's own valence edge of Si, where that layer comes nearest to the defect. A formation energy has the Fermi level there, and exchanges atoms with H₂ molecules. Atoms keep their numbers in the clean stack. The near atoms' places count from the defect's centre, with z across the layers. Each is at its periodic image nearest that, so a bond may cross the cell's edge. An IAO charge is an atom's charge in our DFT code's intrinsic atomic orbitals. A distortion includes any shift of whole layers against each other, which so small a cell can exaggerate.", "band_edges_eV": {"HSE06": {"Si": {"valence": 0.0, "conduction": 1.13}, "amorphous Si₂N₂O": {"valence": -1.78, "conduction": 3.23}}, "HISS": {"Si": {"valence": 0.0, "conduction": 1.41}, "amorphous Si₂N₂O": {"valence": -2.07, "conduction": 3.81}}, "TASK": {"Si": {"valence": 0.0, "conduction": 1.0}, "amorphous Si₂N₂O": {"valence": -1.65, "conduction": 3.65}}, "r²SCAN": {"Si": {"valence": 0.0, "conduction": 0.76}, "amorphous Si₂N₂O": {"valence": -1.42, "conduction": 2.65}}, "G₀W₀ from HSE06, in the bulk crystal, on HSE06's scale, with no like correction to the defect's levels": {"known_error": "G₀W₀'s edges aren't shown to be better than the hybrids'.", "Si": {"valence": -0.55, "conduction": 0.86}}}, "lowest held charges as the Fermi level rises through the gap of Si": {"HSE06": ["+1", "−1"], "HISS": ["+1", "−1"], "TASK": ["+1", "−1"], "r²SCAN": ["+1", "−1"]}, "charge_transition_levels": [{"charges": "+1/0", "against Si": {"over the conduction edge": ["HSE06", "HISS", "TASK", "r²SCAN"]}, "in_HSE06": {"both_charges_can_be_the_lowest": false, "mass_weighted_distortion_angstrom_root_u": 6.1, "note": "The two charges differ in their bonds, so the distortion and any relaxation energy include that rebonding, which may have a barrier.", "from the edges of Si, eV": {"under_conduction": -0.36}, "from the edges of amorphous Si₂N₂O, eV": {"over_valence": 3.26, "under_conduction": 1.75}, "at the fixed atoms of charge 0": {"vertical_level_eV": 0.03, "relaxation_energy_eV": 1.45}, "eV in a cell of twice the area": 1.49}}, {"charges": "+1/−1", "eV": {"HSE06": 0.98, "HISS": 1.24, "TASK": 0.65, "r²SCAN": 0.66}, "against Si": {"in the gap": ["HSE06", "HISS", "TASK", "r²SCAN"]}, "in_HSE06": {"both_charges_can_be_the_lowest": true, "note": "The two charges differ in their bonds, so the distortion and any relaxation energy include that rebonding, which may have a barrier.", "from the edges of Si, eV": {"over_valence": 0.98, "under_conduction": 0.15}, "from the edges of amorphous Si₂N₂O, eV": {"over_valence": 2.75, "under_conduction": 2.25}}}, {"charges": "0/−1", "against Si": {"in the gap": ["HSE06", "HISS", "TASK", "r²SCAN"]}, "in_HSE06": {"both_charges_can_be_the_lowest": false, "mass_weighted_distortion_angstrom_root_u": 7.6, "note": "The two charges differ in their bonds, so the distortion and any relaxation energy include that rebonding, which may have a barrier.", "from the edges of Si, eV": {"under_conduction": 0.65}, "from the edges of amorphous Si₂N₂O, eV": {"over_valence": 2.25, "under_conduction": 2.76}, "eV in a cell of twice the area": 0.45}}], "charge_states": [{"charge": "+1", "formation_energy_eV": {"HSE06": -0.33, "HISS": -0.54, "r²SCAN": -0.02}, "in_HSE06": {"net_spin_moment_mu_B": 0, "atoms": [{"atom": "H245", "bonds_angstrom": {"N162": 1.025}, "iao_charge": 0.33}], "new_bonds_angstrom": {"N162–H245": 1.03}, "largest_move_of_a_host_atom_angstrom": {"within 5 Å": 0.29}, "included_correction_for_periodic_images_eV": 0.12, "near_atoms_angstrom": {"Si194": [-0.76, -1.13, -0.66], "Si1": [0.48, -1.29, 1.27], "N152": [-0.92, 0.03, -2.0], "N144": [0.44, 2.19, -0.54], "Si192": [1.49, -2.0], "H245": [1.8, 0.16, -1.87], "Si11": [0.33, 0.68, 2.49], "Si2": [-0.25, 2.49, 1.08], "N135": [1.91, -1.95, 0.46], "N139": [0.11, -2.26, -1.63], "N130": [-2.3, -1.59, -0.23], "N162": [1.71, 1.04, -2.38], "Si198": [2.01, 2.41, -1.23], "Si218": [1.4, -3.09, -0.8], "Si209": [0.35, -1.89, -3.3], "Si8": [-2.68, 2.51, 1.14], "Si7": [-3.65, -1.41, 0.85]}}, "change of HSE06's formation energy in a cell of twice the area, eV": 0.0, "higher_forms_without_the_electronic_search": {"r²SCAN": [{"eV_higher": 0.1, "net_spin_moment_mu_B": 0, "new_bonds_angstrom": {"N135–H245": 1.03}}, {"eV_higher": 0.25, "net_spin_moment_mu_B": 0, "new_bonds_angstrom": {"N126–Si218": 1.97, "N135–H245": 1.02, "N152–Si209": 2.02, "Si218–O243": 2.04}, "broken_bonds_angstrom": {"N135–Si218": 3.82}}, {"eV_higher": 0.55, "net_spin_moment_mu_B": 0, "new_bonds_angstrom": {"N144–H245": 1.03}}, {"eV_higher": 0.65, "net_spin_moment_mu_B": 0, "new_bonds_angstrom": {"Si1–H245": 1.75, "Si194–H245": 1.52}, "broken_bonds_angstrom": {"Si1–Si194": 2.84}}, {"eV_higher": 0.8, "net_spin_moment_mu_B": 0, "new_bonds_angstrom": {"Si13–N135": 1.99}, "broken_bonds_angstrom": {"Si1–Si13": 3.13}}, {"eV_higher": 1.04, "net_spin_moment_mu_B": 0, "new_bonds_angstrom": {"O238–H245": 0.98}}]}}, {"charge": "0", "in_HSE06": {"net_spin_moment_mu_B": 1, "atoms": [{"atom": "H245", "bonds_angstrom": {"Si194": 1.468}, "iao_charge": -0.14}, {"atom": "Si1", "bonds_angstrom": {"N135": 1.753, "Si13": 2.276, "Si11": 2.339}, "bond_angles_degrees": [100.9, 121.5, 122.9], "iao_charge": 0.38, "iao_charge_in_the_clean_stack": 0.36}, {"atom": "Si194", "bonds_angstrom": {"H245": 1.468, "N130": 1.675, "N139": 1.689, "N152": 1.816}, "bond_angles_degrees": [88.9, 96.5, 110.5, 115.5, 117.1, 120.9], "iao_charge": 1.2, "iao_charge_in_the_clean_stack": 1.13}], "new_bonds_angstrom": {"N152–Si209": 2.11, "Si194–H245": 1.47}, "broken_bonds_angstrom": {"Si1–Si194": 2.65}, "largest_move_of_a_host_atom_angstrom": {"within 5 Å": 0.4, "beyond": 0.15}, "hirshfeld_spins": {"Si1": 0.37, "Si194": 0.12, "Si13": 0.07}, "hyperfine_couplings_MHz": [{"atom": "Si1", "isotope": "Si-29", "isotropic": -216.0, "principal_values": [-335.5, -158.2, -154.4]}, {"atom": "H245", "isotope": "H-1", "isotropic": 127.7, "principal_values": [121.8, 127.0, 134.3]}, {"atom": "Si13", "isotope": "Si-29", "isotropic": -24.1, "principal_values": [-40.9, -16.1, -15.2]}, {"atom": "Si194", "isotope": "Si-29", "isotropic": 14.4, "principal_values": [2.5, 19.7, 21.1]}], "localised_orbitals": [{"eV": 0.09, "spin": "up", "filling": 1.0, "share_on_the_near_atoms": 0.6, "largest_shares": {"Si1": 0.29, "Si13": 0.09, "H245": 0.08, "Si194": 0.06}}], "included_correction_for_periodic_images_eV": 0.0, "near_atoms_angstrom": {"H245": [0.0, 0.0, 0.0], "Si194": [-0.71, -1.03, -0.77], "Si1": [0.49, -1.58, 1.52], "N144": [0.39, 2.15, -0.62], "N152": [-0.11, -2.34], "Si11": [0.29, 0.55, 2.47], "Si2": [-0.24, 2.37, 0.99], "Si192": [-0.02, 1.42, -2.16], "N130": [-2.27, -1.4, -0.28], "N139": [-2.27, -1.55], "N135": [1.89, -2.03], "N162": [1.68, 1.31, -2.58], "Si198": [1.97, 2.46, -1.32], "Si218": [1.39, -3.12, -0.76], "Si209": [0.3, -1.71, -3.23], "Si8": [-2.67, 2.49, 1.13], "Si7": [-3.61, -1.34, 0.84], "Si13": [0.15, -3.5, 2.7]}}, "change of HSE06's formation energy in a cell of twice the area, eV": 0.01, "higher_forms_without_the_electronic_search": {"HSE06": [{"eV_higher": 0.06, "net_spin_moment_mu_B": 1, "new_bonds_angstrom": {"Si1–H245": 1.49}, "broken_bonds_angstrom": {"Si1–Si13": 3.37}}], "r²SCAN": [{"eV_higher": 0.08, "net_spin_moment_mu_B": 1, "new_bonds_angstrom": {"Si1–H245": 1.49, "Si13–N135": 1.78}, "broken_bonds_angstrom": {"Si1–Si13": 3.04, "Si6–N135": 3.07}}, {"eV_higher": 0.27, "net_spin_moment_mu_B": 1, "new_bonds_angstrom": {"N135–H245": 1.02}, "broken_bonds_angstrom": {"Si6–N135": 3.16}}]}}, {"charge": "−1", "formation_energy_eV": {"HSE06": 1.63, "HISS": 1.94, "r²SCAN": 1.3}, "in_HSE06": {"net_spin_moment_mu_B": 0, "atoms": [{"atom": "H245", "bonds_angstrom": {"Si7": 1.582}, "iao_charge": -0.23}], "new_bonds_angstrom": {"Si7–H245": 1.58}, "largest_move_of_a_host_atom_angstrom": {"within 5 Å": 0.32, "beyond": 0.11}, "included_correction_for_periodic_images_eV": 0.08, "near_atoms_angstrom": {"Si194": [-0.83, -0.66], "Si1": [0.45, -1.29, 1.25], "N144": [0.43, 2.11], "N152": [-0.82, -0.07, -2.13], "Si192": [-0.03, 1.42, -2.09], "Si11": [0.34, 0.68, 2.48], "Si2": [-0.24, 2.46, 1.02], "N135": [1.88, -1.97, 0.48], "N139": [0.04, -2.32, -1.58], "N130": [-2.41, -1.49, -0.23], "N162": [1.66, 1.27, -2.56], "Si198": [1.99, 2.41, -1.29], "Si218": [1.37, -3.1, -0.79], "Si209": [0.3, -1.81, -3.23], "Si8": [-2.66, 2.5, 1.14], "Si7": [-3.96, -1.35, 0.87], "H245": [-5.38, -1.2, 1.54]}}, "change of HSE06's formation energy in a cell of twice the area, eV": -0.01, "higher_forms_without_the_electronic_search": {"HSE06": [{"eV_higher": 0.12, "net_spin_moment_mu_B": 0, "new_bonds_angstrom": {"N152–Si209": 1.81, "Si194–H245": 1.47}, "broken_bonds_angstrom": {"N152–Si194": 2.62}}], "r²SCAN": [{"eV_higher": 0.16, "net_spin_moment_mu_B": 0, "new_bonds_angstrom": {"N152–Si209": 1.81, "Si194–H245": 1.47}, "broken_bonds_angstrom": {"N152–Si194": 2.65}}, {"eV_higher": 0.29, "net_spin_moment_mu_B": 0, "new_bonds_angstrom": {"N162–Si175": 2.06}}, {"eV_higher": 0.42, "net_spin_moment_mu_B": 0, "new_bonds_angstrom": {"Si6–Si7": 2.58, "N135–H245": 1.02}, "broken_bonds_angstrom": {"Si6–N135": 3.48}}, {"eV_higher": 0.61, "net_spin_moment_mu_B": 0, "new_bonds_angstrom": {"Si6–H245": 1.57}}, {"eV_higher": 0.7, "net_spin_moment_mu_B": 0, "new_bonds_angstrom": {"Si1–Si6": 2.55, "Si1–H245": 1.5, "Si13–N135": 1.76}, "broken_bonds_angstrom": {"Si1–Si13": 3.02, "Si6–N135": 2.97}}, {"eV_higher": 0.77, "net_spin_moment_mu_B": 0, "new_bonds_angstrom": {"Si11–H245": 1.63}}, {"eV_higher": 0.98, "net_spin_moment_mu_B": 0, "new_bonds_angstrom": {"Si3–H245": 1.52}}]}}], "agreement_of_the_functionals": {"formation_energies_of_one_sign": "3 of 3"}, "run_times": ["r²SCAN relaxation in our DFT code, 24 runs (244 to 245 atoms): 43 to 700 s each on 16 vCPUs (AMD EPYC, Intel Xeon, Intel Xeon 6975P-C).", "search of the defect's forms with the learned potential PET-MAD, 2 runs (245 atoms): 515 to 663 s each on 16 vCPUs (AMD EPYC).", "r²SCAN single point with a search for lower states in our DFT code, 4 runs (244 to 245 atoms): 87 to 283 s each on 16 vCPUs (AMD EPYC, Intel Xeon).", "r²SCAN rough single points on the proposed forms in our DFT code, 6 runs (245 atoms): 48 to 104 s each on 16 vCPUs (AMD EPYC, AMD EPYC 9R45, Intel Xeon).", "relaxations with a learned potential, and not DFT, 6 runs (245 atoms): 7 to 15 s each on one shared H100.", "r²SCAN relaxation in our DFT code, 13 runs (245 atoms): 10 to 30 s each on one H100.", "r²SCAN single point with a search for lower states in our DFT code (245 atoms): 11 s on one H100.", "HSE06 relaxation in our DFT code, 6 runs (244 to 245 atoms): 234 to 819 s each on 16 vCPUs (AMD EPYC, Intel Xeon 6975P-C).", "HSE06 single point with a search for lower states in our DFT code (244 atoms): 364 s on 32 vCPUs (AMD EPYC).", "HSE06 single point with a search for lower states in our DFT code, 4 runs (245 atoms): 29 to 32 s each on one H100.", "HISS single point with a search for lower states in our DFT code, 3 runs (245 atoms): 45 to 49 s each on one H100.", "HISS single point with a search for lower states in our DFT code (244 atoms): 365 s on 32 vCPUs (AMD EPYC).", "TASK single point with a search for lower states in our DFT code, 3 runs (244 to 245 atoms): 93 to 316 s each on 16 vCPUs (AMD EPYC, Intel Xeon).", "TASK single point with a search for lower states in our DFT code (245 atoms): 11 s on one H100.", "HSE06 relaxation in our DFT code (488 atoms): 35 s on one H200.", "HSE06 relaxation in our DFT code, 3 runs (489 atoms): 30 to 63 s each on one H100."]}